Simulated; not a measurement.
{"title": "First ligand exchange, on α-cristobalite SiO₂(101) with 4.9 single silanols per nm²: SiCl₄ binds at O–H and loses Cl as HCl", "sort": "first ligand exchange", "process": "Steps of this sort occur in a precursor's half-cycle of atomic layer deposition. These molecules and this surface are one of many combinations that were calculated for comparison, and need not be a working process.", "equation": "O–H* + SiCl₄ → O–SiCl₃* + HCl", "notation": "A star marks what is bound to the surface.", "surface": "α-cristobalite SiO₂(101) with 4.9 single silanols per nm²", "molecules": ["SiCl₄, silicon tetrachloride", "HCl, hydrogen chloride"], "series": [{"series": "on several surfaces: SiCl₄ binds at X–H and loses Cl as HCl", "what_changes": "the surface", "here": "α-cristobalite SiO₂(101) with 4.9 single silanols per nm²"}, {"series": "on α-cristobalite SiO₂(101) with 4.9 single silanols per nm²: MCl₄ binds at O–H and loses Cl as HCl", "what_changes": "the central atom M", "here": "Si"}, {"series": "on α-cristobalite SiO₂(101) with 4.9 single silanols per nm²: SiL₄ binds at O–H and loses L as HL", "what_changes": "the ligand L", "here": "Cl"}, {"series": "on α-cristobalite SiO₂(101) with 4.9 single silanols per nm²: a precursor of Si binds at O–H and loses Cl as HCl", "what_changes": "the rest of the precursor", "here": "SiCl₄"}, {"series": "on α-cristobalite SiO₂(101) with 4.9 single silanols per nm²: SiCl₄ binds at O–H and loses Cl as HCl, with or without a helper, whose own adsorption counts in energies from the gas", "what_changes": "the helping molecule", "here": "none"}, {"series": "on α-cristobalite SiO₂(101) with 4.9 single silanols per nm²: SiCl₄ loses one Cl after another, the first as it arrives from the gas", "what_changes": "the number of ligands already lost", "here": 0}], "method": {"slab": "The slab was cut from the bulk crystal, with two sheets of tetrahedra. Its lowest layers are held at the bulk's places, and their cut bonds are capped with H. Its top was annealed with the learned potential PET-MAD-S 1.6, and r²SCAN+rVV10 then chose among several forms. The cell has r²SCAN+rVV10's own lattice constants. For this record DFT relaxed all but the 40 held atoms of the slab's 112 (Si₃₂H₁₆O₆₄), in a periodic cell of 12.86 by 12.86 Å at 99° (1.63 nm²) that is 25 Å high.", "dft": "Plane-wave PAW DFT in our DFT code, with a cutoff of 540 eV (around which the plane waves fade out), the Γ point alone, Gaussian smearing of 0.01 eV and a dipole correction. Each gas is one molecule in a box, at the same cutoff. Structures were converged on r²SCAN+rVV10's own forces, to 0.03 eV/Å unless a doubt says otherwise, by our optimiser, in which a learned potential only chooses the next point. Each energy is then a single point with a search for lower electronic states, magnetic ones included. The values in HSE06-D3(BJ), rev-vdW-DF2, RPBE and ωB97M-V are such single points on r²SCAN+rVV10's structures, and not those methods' own minima or saddles. RPBE has no dispersion term, so can put a state that dispersion binds, as it does a large adsorbed molecule, far too high. The values on a finer k-mesh are single points on the same structures. VASP 6.6.1 repeated r²SCAN+rVV10's single points, with its own PAW datasets and a cutoff of 600 eV.", "search": "Paths were searched with the potential PET-MAD (PET-MAD-S 1.6, learned from r²SCAN without spin), with D3(BJ) added. From 8 choices of reacting atoms it relaxed 253 poses with the bonds half made, tried to climb from 33 of them to saddles, and drove the bonds from 20 other starts, and found 49 paths, repeats included. The choices were of these sorts: at an OH bonded to one Si, with that group's own hydrogen; at an OH bonded to one Si, whose proton is passed on by an OH bonded to one Si. A second learned potential made 154 further searches for saddles and relaxed 200 poses of the adsorbed gas. 8 of the lowest paths were then tried in DFT. The record gives one that runs downhill from the gas if there is one, and otherwise the lowest, preferring those without side reactions. Each saddle has a negative curvature in DFT, and was followed down on both sides. A lower path, or another reaction altogether, may exist. Any barrier between the gas and the path's start wasn't searched for in DFT.", "clusters": "A value “on a cluster” is the slab's in ωB97M-V, plus the named method's less ωB97M-V's on H4Cl4OSi2, which is cut from each structure around the reacting atoms, with H on its 3 cut bonds. A gas is its own cluster. Those runs are our DFT code's, all-electron and scalar-relativistic, with the functionals in x2c-TZVPPall with added diffuse functions, and with no counterpoise correction. CCSD(T) is on restricted Hartree–Fock orbitals, with a frozen core and frozen natural orbitals, in x2c-TZVPPall, and MP2 adds the step to x2c-QZVPPall with diffuse functions, without extrapolating. Whatever the cluster leaves out, such as most of a molecule's binding by dispersion, stays the hybrid's. As a test of the cut, the change from r²SCAN+rVV10 to ωB97M-V in the barrier differs by 0.01 eV between cluster and slab, or 2% of that value.", "zero_point_terms": "They are harmonic, from the vibrations of 8 atoms at and around the reacting bonds, with all the others held. Each is for r²SCAN+rVV10's own states, and needn't suit a method whose value is between others.", "warnings": "The optimiser's points go through the program's interface for dynamics, which can warn of a trajectory's energy whenever the search jumps to an unrelated structure. A real change of electronic state at a given structure shows against its single point, and is then listed as a doubt."}, "known_errors": ["This sort of step missed our check against measurements. Against 4 measured apparent activation energies, of silanes with silica's OH and of water with Al–CH₃, with zero-point terms added, r²SCAN+rVV10 was off by 0.27 eV on average (31% of their mean size), and too low in 2. On the same structures the error was 0.26 eV (30%) in HSE06-D3(BJ), 0.28 eV (33%) in rev-vdW-DF2, 0.48 eV (56%) in RPBE. Of 5 differences over 0.3 eV between those cases, r²SCAN+rVV10 had the right sign in 3, and was off by 0.45 eV (55%) on average. One reference was measured in supercritical CO₂, and one is our slope through two measured rates. No barrier of a metal precursor, or on a nitride, was checked. As a rough test of energies, one molecule's ligand exchanges in r²SCAN+rVV10 released this share of a whole cycle's measured heat, which includes the film's condensation: 72% for Al₂O₃.", "In 97 random steps of this kind, searched with one potential, a second search with twice the tries found a path more than 0.1 eV lower, or one with no barrier, in 16, where barriers averaged 0.9 eV. Three slower ones hadn't ended, and neither search can find a mechanism that wasn't among its routes.", "On our structures, mostly of non-metals, VASP's single points repeated 133 of r²SCAN+rVV10's barriers to 0.008 eV on average (1% of their mean size), and 159 reaction energies to 0.012 eV (1%). A finer k-mesh moved such values by under 0.01 eV on average (under 1%), and by 0.17 eV at most.", "Energies are electronic ones, extrapolated to no smearing, with no zero-point, thermal or entropy terms and no spin–orbit coupling. They hold for this slab and coverage, and the slab's size wasn't varied for this case."], "reacting_bonds": {"site_and_mechanism": "at an OH bonded to one Si, with that group's own hydrogen", "bonds_to_form": ["H109–Cl114", "Si113–O105"], "bonds_to_break": ["O105–H109", "Si113–Cl114"]}, "outcome": "Two saddles were found on the path.", "values": [{"quantity": "barrier", "definition": "The energy of saddle 2 less that of the adsorbed complex. It's the path's largest rise from a minimum to a later saddle. The path itself starts 0.08 eV above the latter, and no barrier between those two was calculated.", "eV": {"r²SCAN+rVV10": 0.86, "CCSD(T) on a cluster": 0.99, "HSE06-D3(BJ)": 0.87, "rev-vdW-DF2": 0.86, "RPBE": 1.13, "ωB97M-V": 0.92, "r²SCAN+rVV10 on a finer k-mesh": 0.86, "r²SCAN+rVV10 in VASP": 0.88}, "agreement": "The slab's 4 methods with dispersion span 0.06 eV, or 7% of r²SCAN+rVV10's value.", "zero_point_term_to_add_eV": {"r²SCAN+rVV10": -0.01}}, {"quantity": "saddle's energy from the gas", "definition": "The energy of saddle 2 less that of the reactants apart. It's negative where the saddle lies below the gas's level.", "eV": {"r²SCAN+rVV10": 0.45, "CCSD(T) on a cluster": 0.54, "HSE06-D3(BJ)": 0.38, "rev-vdW-DF2": 0.51, "RPBE": 1.38, "ωB97M-V": 0.47, "r²SCAN+rVV10 on a finer k-mesh": 0.45, "r²SCAN+rVV10 in VASP": 0.46}, "agreement": "The slab's 4 methods with dispersion agree on the sign, and span 0.13 eV, or 29% of r²SCAN+rVV10's value. RPBE, without dispersion, has the same sign as r²SCAN+rVV10.", "zero_point_term_to_add_eV": {"r²SCAN+rVV10": 0.0}}, {"quantity": "reverse barrier", "definition": "The energy of saddle 2 less that of the path's end. It's the largest such rise on the way back from the path's end.", "eV": {"r²SCAN+rVV10": 1.38, "CCSD(T) on a cluster": 1.53, "HSE06-D3(BJ)": 1.4, "rev-vdW-DF2": 1.34, "RPBE": 1.54, "ωB97M-V": 1.41, "r²SCAN+rVV10 on a finer k-mesh": 1.38, "r²SCAN+rVV10 in VASP": 1.39}, "agreement": "The slab's 4 methods with dispersion span 0.07 eV, or 5% of r²SCAN+rVV10's value.", "zero_point_term_to_add_eV": {"r²SCAN+rVV10": 0.05}}, {"quantity": "largest rise", "definition": "Each method's own largest rise from one state to a later one, between the reactants and the products, among the states that it calculated. In r²SCAN+rVV10 it's from the adsorbed complex to saddle 2.", "eV": {"r²SCAN+rVV10": 0.86, "CCSD(T) on a cluster": 0.99, "HSE06-D3(BJ)": 0.87, "rev-vdW-DF2": 0.86, "RPBE": 1.38, "ωB97M-V": 0.92, "r²SCAN+rVV10 on a finer k-mesh": 0.86, "r²SCAN+rVV10 in VASP": 0.88}, "agreement": "The slab's 4 methods with dispersion span 0.06 eV, or 7% of r²SCAN+rVV10's value.", "zero_point_term_to_add_eV": {"r²SCAN+rVV10": -0.01}}, {"quantity": "adsorption energy", "definition": "The energy of the adsorbed complex less that of the reactants apart. It's negative where the gas binds, before it reacts. Only places near the reacting sites were searched.", "eV": {"r²SCAN+rVV10": -0.41, "CCSD(T) on a cluster": -0.45, "HSE06-D3(BJ)": -0.49, "rev-vdW-DF2": -0.35, "RPBE": 0.25, "ωB97M-V": -0.45, "r²SCAN+rVV10 on a finer k-mesh": -0.41, "r²SCAN+rVV10 in VASP": -0.42}, "agreement": "The slab's 4 methods with dispersion agree on the sign, and span 0.14 eV, or 34% of r²SCAN+rVV10's value. RPBE, without dispersion, has the opposite sign to r²SCAN+rVV10.", "zero_point_term_to_add_eV": {"r²SCAN+rVV10": 0.01}}, {"quantity": "reaction energy", "definition": "The energy of the products apart less that of the reactants apart. It's negative where the step releases energy. The surface after was relaxed from this path's end, and may not be in its lowest form.", "eV": {"r²SCAN+rVV10": -0.48, "CCSD(T) on a cluster": -0.59, "HSE06-D3(BJ)": -0.56, "rev-vdW-DF2": -0.41, "RPBE": -0.06, "ωB97M-V": -0.52, "r²SCAN+rVV10 on a finer k-mesh": -0.48, "r²SCAN+rVV10 in VASP": -0.48}, "agreement": "The slab's 4 methods with dispersion agree on the sign, and span 0.15 eV, or 31% of r²SCAN+rVV10's value. RPBE, without dispersion, has the same sign as r²SCAN+rVV10.", "zero_point_term_to_add_eV": {"r²SCAN+rVV10": -0.11}}, {"quantity": "reaction energy before anything leaves", "definition": "The energy of the path's end less that of the reactants apart.", "eV": {"r²SCAN+rVV10": -0.93, "CCSD(T) on a cluster": -0.98, "HSE06-D3(BJ)": -1.02, "rev-vdW-DF2": -0.82, "RPBE": -0.16, "ωB97M-V": -0.94, "r²SCAN+rVV10 on a finer k-mesh": -0.93, "r²SCAN+rVV10 in VASP": -0.93}, "agreement": "The slab's 4 methods with dispersion agree on the sign, and span 0.20 eV, or 22% of r²SCAN+rVV10's value. RPBE, without dispersion, has the same sign as r²SCAN+rVV10.", "zero_point_term_to_add_eV": {"r²SCAN+rVV10": -0.05}}, {"quantity": "desorption energy of what leaves", "definition": "The energy of the products apart less that of the path's end. It includes the surface's relaxation afterwards, and no barrier to it was searched for.", "eV": {"r²SCAN+rVV10": 0.45, "CCSD(T) on a cluster": 0.4, "HSE06-D3(BJ)": 0.46, "rev-vdW-DF2": 0.41, "RPBE": 0.1, "ωB97M-V": 0.41, "r²SCAN+rVV10 on a finer k-mesh": 0.45, "r²SCAN+rVV10 in VASP": 0.46}, "agreement": "The slab's 4 methods with dispersion agree on the sign, and span 0.05 eV, or 11% of r²SCAN+rVV10's value. RPBE, without dispersion, has the same sign as r²SCAN+rVV10.", "zero_point_term_to_add_eV": {"r²SCAN+rVV10": -0.06}}], "rate_constants": {"about": "log₁₀ of rates in s⁻¹ over one saddle at one site, by harmonic transition-state theory. Each takes its method's energies, and r²SCAN+rVV10's quantum vibrations of the atoms that the zero-point terms cover, with those under 50 cm⁻¹ raised to that. The spread is that of the methods with dispersion. It isn't the whole error, since tunnelling, other paths, anharmonic motion and the other atoms' entropy are left out. None is given where a barrier is too low for the theory, or from a molecule that the method binds by under 3kT. They haven't been checked against measurements, and aren't rates of growth or etching.", "tables": [{"of": "From the gas over saddle 2. It's for a free site and an ideal gas at 1 Torr, and holds while adsorbed molecules mostly desorb again. None is given where they would mostly fill the site.", "rates": [{"celsius": 100, "log10_per_second": {"r²SCAN+rVV10": -6.0, "CCSD(T) on a cluster": -7.3, "HSE06-D3(BJ)": -5.1, "rev-vdW-DF2": -6.9, "RPBE": -18.6, "ωB97M-V": -6.3}, "spread_in_decades": 2.2}, {"celsius": 200, "log10_per_second": {"r²SCAN+rVV10": -4.6, "CCSD(T) on a cluster": -5.6, "HSE06-D3(BJ)": -3.9, "rev-vdW-DF2": -5.3, "RPBE": -14.5, "ωB97M-V": -4.8}, "spread_in_decades": 1.7}, {"celsius": 300, "log10_per_second": {"r²SCAN+rVV10": -3.7, "CCSD(T) on a cluster": -4.5, "HSE06-D3(BJ)": -3.0, "rev-vdW-DF2": -4.2, "RPBE": -11.8, "ωB97M-V": -3.8}, "spread_in_decades": 1.5}, {"celsius": 400, "log10_per_second": {"r²SCAN+rVV10": -3.0, "CCSD(T) on a cluster": -3.7, "HSE06-D3(BJ)": -2.5, "rev-vdW-DF2": -3.5, "RPBE": -9.9, "ωB97M-V": -3.1}, "spread_in_decades": 1.2}]}, {"of": "From the adsorbed complex over saddle 2. The molecule can desorb instead, so this doesn't rank gases by how readily they react.", "rates": [{"celsius": 100, "log10_per_second": {"r²SCAN+rVV10": 0.0, "CCSD(T) on a cluster": -1.7, "HSE06-D3(BJ)": -0.1, "rev-vdW-DF2": 0.0, "RPBE": null, "ωB97M-V": -0.7}, "spread_in_decades": 1.7}, {"celsius": 200, "log10_per_second": {"r²SCAN+rVV10": 2.4, "CCSD(T) on a cluster": 1.0, "HSE06-D3(BJ)": 2.3, "rev-vdW-DF2": 2.4, "RPBE": null, "ωB97M-V": 1.8}, "spread_in_decades": 1.4}, {"celsius": 300, "log10_per_second": {"r²SCAN+rVV10": 3.9, "CCSD(T) on a cluster": 2.8, "HSE06-D3(BJ)": 3.9, "rev-vdW-DF2": 3.9, "RPBE": null, "ωB97M-V": 3.5}, "spread_in_decades": 1.1}, {"celsius": 400, "log10_per_second": {"r²SCAN+rVV10": 5.0, "CCSD(T) on a cluster": 4.1, "HSE06-D3(BJ)": 5.0, "rev-vdW-DF2": 5.0, "RPBE": null, "ωB97M-V": 4.6}, "spread_in_decades": 0.9}]}, {"of": "Backwards from the path's end over saddle 2. The molecule can desorb instead, so this doesn't rank gases by how readily they react.", "rates": [{"celsius": 100, "log10_per_second": {"r²SCAN+rVV10": -7.5, "CCSD(T) on a cluster": -9.5, "HSE06-D3(BJ)": -7.7, "rev-vdW-DF2": -6.9, "RPBE": null, "ωB97M-V": -7.9}, "spread_in_decades": 2.6}, {"celsius": 200, "log10_per_second": {"r²SCAN+rVV10": -3.5, "CCSD(T) on a cluster": -5.0, "HSE06-D3(BJ)": -3.6, "rev-vdW-DF2": -3.0, "RPBE": null, "ωB97M-V": -3.8}, "spread_in_decades": 2.0}, {"celsius": 300, "log10_per_second": {"r²SCAN+rVV10": -0.8, "CCSD(T) on a cluster": -2.1, "HSE06-D3(BJ)": -1.0, "rev-vdW-DF2": -0.4, "RPBE": null, "ωB97M-V": -1.1}, "spread_in_decades": 1.7}, {"celsius": 400, "log10_per_second": {"r²SCAN+rVV10": 1.0, "CCSD(T) on a cluster": -0.1, "HSE06-D3(BJ)": 0.9, "rev-vdW-DF2": 1.4, "RPBE": null, "ωB97M-V": 0.8}, "spread_in_decades": 1.5}]}]}, "notes": ["A separate search over sites and conformers found no product of this equation alone that lies more than 0.05 eV below this path's."], "states": {"about": "All of these are r²SCAN+rVV10's, unless a key names another method. An atom's number is its place in the cell, and a bonded neighbour is any atom within about 1.3 times the sum of the covalent radii, which at a saddle can be a mere contact. Energies count from the surface before the step, with any arriving gas far away. An imaginary wavenumber is from DFT's curvature along a direction that the optimiser's model gave, so its size is a lower limit. Stiff vibrations are the harmonic ones above 1300 cm⁻¹, of the atoms around the reacting bonds alone. A slab's gap and edges are those of the whole thin slab at its k-points, surface states and underside included, so they aren't the material's own. Where a molecule has no bound empty level, its LUMO is a state of its box. The dipole is the whole cell's, and is positive where its positive end is on top.", "in_order": [{"state": "the surface before the step", "is": "a minimum", "lengths_Å": {"O105–H109": 0.96}, "stiff_vibrations_per_cm": [3805], "bonded_neighbours_Å": {"O105": "H109 0.96, Si81 1.63", "H109": "O105 0.96"}, "bader_charges_e": {"O105": -1.45, "H109": 0.62}, "gap_eV": {"r²SCAN+rVV10": 6.72, "HSE06-D3(BJ)": 7.77}, "band_edges_from_the_vacuum_eV": {"r²SCAN+rVV10": {"highest_filled": -8.31, "lowest_empty": -1.59}, "HSE06-D3(BJ)": {"highest_filled": -9.17, "lowest_empty": -1.4}}, "dipole_e_Å": -0.08}, {"state": "the arriving gas", "is": "a molecule of SiCl₄", "lengths_Å": {"Si113–Cl114": 2.02}, "bonded_neighbours_Å": {"Si113": "Cl116 2.02, Cl115 2.02, Cl117 2.02, Cl114 2.02", "Cl114": "Si113 2.02"}, "bader_charges_e": {"Si113": 3.03, "Cl114": -0.76}, "homo_lumo_gap_eV": {"r²SCAN+rVV10": 7.08, "HSE06-D3(BJ)": 7.89}}, {"state": "the adsorbed complex", "is": "a minimum off the path, the lowest that was found with the gas whole, which may lie at another site", "energy_eV": -0.41, "lengths_Å": {"Si113–Cl114": 2.02, "Cl116–O97": 3.25, "Cl116–Si64": 3.79}, "stiff_vibrations_per_cm": [3812], "bonded_neighbours_Å": {"Si64": "O68 1.61, O69 1.61, O88 1.62, O48 1.62", "O97": "H101 0.97, Si73 1.63", "Si113": "Cl115 2.02, Cl117 2.02, Cl114 2.02, Cl116 2.02", "Cl114": "Si113 2.02", "Cl116": "Si113 2.02"}, "bader_charges_e": {"Si64": 3.37, "O97": -1.46, "Si113": 3.03, "Cl114": -0.76, "Cl116": -0.75, "sum over the atoms from the gas": 0.01}, "gap_eV": {"r²SCAN+rVV10": 6.64, "HSE06-D3(BJ)": 7.56}, "dipole_e_Å": -0.09}, {"state": "the path's start", "is": "a minimum", "energy_eV": -0.34, "lengths_Å": {"H109–Cl114": 3.99, "Si113–O105": 3.59, "O105–H109": 0.96, "Si113–Cl114": 2.04}}, {"state": "saddle 1", "is": "a saddle", "energy_eV": 0.35, "lengths_Å": {"H109–Cl114": 2.4, "Si113–O105": 1.94, "O105–H109": 0.98, "Si113–Cl114": 2.17}, "angles_deg": {"O105–H109–Cl114": 98, "Si113–Cl114–H109": 65, "H109–O105–Si113": 111, "Cl114–Si113–O105": 82}, "imaginary_wavenumber_per_cm": 32, "stiff_vibrations_per_cm": [3463], "bonded_neighbours_Å": {"O105": "H109 0.98, Si81 1.71, Si113 1.94", "H109": "O105 0.98", "Si113": "O105 1.94, Cl116 2.03, Cl115 2.10, Cl117 2.12, Cl114 2.17", "Cl114": "Si113 2.17"}, "bader_charges_e": {"O105": -1.51, "H109": 0.66, "Si113": 3.02, "Cl114": -0.75}, "gap_eV": {"r²SCAN+rVV10": 5.05, "HSE06-D3(BJ)": 5.95}, "dipole_e_Å": -0.42}, {"state": "intermediate 1", "is": "a minimum", "energy_eV": 0.34, "lengths_Å": {"H109–Cl114": 2.35, "Si113–O105": 1.87, "O105–H109": 0.99, "Si113–Cl114": 2.21}}, {"state": "saddle 2", "is": "a saddle", "energy_eV": 0.45, "lengths_Å": {"H109–Cl114": 1.97, "Si113–O105": 1.77, "O105–H109": 1.01, "Si113–Cl114": 2.56}, "angles_deg": {"O105–H109–Cl114": 125, "Si113–Cl114–H109": 57, "H109–O105–Si113": 103, "Cl114–Si113–O105": 74}, "imaginary_wavenumber_per_cm": 139, "stiff_vibrations_per_cm": [2973], "bonded_neighbours_Å": {"O105": "H109 1.01, Si81 1.73, Si113 1.77", "H109": "O105 1.01", "Si113": "O105 1.77, Cl116 2.02, Cl115 2.05, Cl117 2.08, Cl114 2.56", "Cl114": "Si113 2.56"}, "bader_charges_e": {"O105": -1.56, "H109": 0.65, "Si113": 3.03, "Cl114": -0.7}, "gap_eV": {"r²SCAN+rVV10": 5.48, "HSE06-D3(BJ)": 6.36}, "dipole_e_Å": -0.31}, {"state": "the path's end", "is": "a minimum", "energy_eV": -0.93, "lengths_Å": {"H109–Cl114": 1.31, "Si113–O105": 1.6, "O105–H109": 3.51, "Si113–Cl114": 4.11}, "stiff_vibrations_per_cm": [2501], "bonded_neighbours_Å": {"O105": "Si113 1.60, Si81 1.62", "H109": "Cl114 1.31", "Si113": "O105 1.60, Cl116 2.02, Cl117 2.02, Cl115 2.03", "Cl114": "H109 1.31"}, "bader_charges_e": {"O105": -1.68, "H109": 0.4, "Si113": 3.13, "Cl114": -0.41}, "gap_eV": {"r²SCAN+rVV10": 6.49, "HSE06-D3(BJ)": 7.37}, "dipole_e_Å": -0.21}, {"state": "the surface after the step", "is": "a minimum", "lengths_Å": {"Si113–O105": 1.59}, "bonded_neighbours_Å": {"O105": "Si113 1.59, Si81 1.62", "Si113": "O105 1.59, Cl116 2.02, Cl117 2.02, Cl115 2.04"}, "bader_charges_e": {"O105": -1.68, "Si113": 3.14}, "gap_eV": {"r²SCAN+rVV10": 6.68, "HSE06-D3(BJ)": 7.74}, "band_edges_from_the_vacuum_eV": {"r²SCAN+rVV10": {"highest_filled": -8.26, "lowest_empty": -1.58}, "HSE06-D3(BJ)": {"highest_filled": -9.15, "lowest_empty": -1.41}}, "dipole_e_Å": -0.07}, {"state": "the leaving gas", "is": "a molecule of HCl", "lengths_Å": {"H109–Cl114": 1.28}, "stiff_vibrations_per_cm": [2970], "bonded_neighbours_Å": {"H109": "Cl114 1.28", "Cl114": "H109 1.28"}, "bader_charges_e": {"H109": 0.29, "Cl114": -0.29}, "homo_lumo_gap_eV": {"r²SCAN+rVV10": 7.77, "HSE06-D3(BJ)": 8.29}}]}, "structures": {"about": "Positions in Å of the reacting groups and the atoms that hold them, with the vacuum along +z. The slab is periodic in its plane, so two bonded atoms may be printed a cell apart. The minima and saddles are r²SCAN+rVV10's.", "the path's start": "Si81 5.05 12.27 12.76; O105 4.71 11.57 14.19; H109 5.18 10.75 14.40; Si113 4.30 13.93 16.86; Cl114 2.60 12.82 16.64; Cl115 4.05 15.17 18.43; Cl116 5.87 12.72 17.21; Cl117 4.58 15.02 15.18", "saddle 1": "Si81 5.11 12.22 12.73; O105 4.86 11.41 14.22; H109 4.89 10.43 14.12; Si113 4.11 11.91 15.94; Cl114 3.33 9.89 15.86; Cl115 2.48 12.49 17.13; Cl116 5.76 11.67 17.09; Cl117 4.31 13.88 15.18", "saddle 2": "Si81 5.13 12.27 12.69; O105 4.85 11.61 14.26; H109 4.55 10.65 14.32; Si113 4.40 12.26 15.86; Cl114 3.50 9.87 15.79; Cl115 2.50 12.75 16.45; Cl116 5.71 11.69 17.28; Cl117 5.04 14.17 15.38", "the path's end": "Si81 5.08 12.33 12.76; O105 4.94 11.66 14.23; H109 3.63 8.47 14.89; Si113 5.09 11.91 15.80; Cl114 2.54 8.68 15.59; Cl115 3.27 12.37 16.57; Cl116 5.79 10.21 16.66; Cl117 6.36 13.43 16.19"}, "run_times": ["search for the step's paths with the learned potential PET-MAD and D3(BJ) (117 atoms): 3,818 s on 16 vCPUs (AMD EPYC).", "first guesses at the step's saddles with the learned potential PET-MAD and D3(BJ) (117 atoms): 483 s on 16 vCPUs (AMD EPYC).", "searches for saddles and their ends with a learned potential, and not DFT, 3 runs (117 atoms): 16 to 371 s each on one shared H100.", "relaxations with a learned potential, and not DFT, 2 runs (115 to 117 atoms): 26 to 33 s each on one shared H100.", "checks of the proposed structures with the learned potential PET-MAD and D3(BJ), 2 runs (117 atoms): 29 to 408 s each on 8 vCPUs (AMD EPYC, Intel Xeon).", "r²SCAN+rVV10 relaxation in our DFT code, with the learned potential PET-MAD choosing the steps, 10 runs (112 to 117 atoms): 32 to 97 s each on 16 vCPUs (AMD EPYC, Intel Xeon).", "r²SCAN+rVV10 single point in our DFT code, with a search for lower electronic states, 16 runs (112 to 117 atoms): 43 to 94 s each on 16 vCPUs (AMD EPYC).", "r²SCAN+rVV10 relaxation of a molecule in our DFT code, with the learned potential PET-MAD choosing the steps, 2 runs (2 to 5 atoms): 13 to 17 s each on 8 vCPUs (AMD EPYC).", "r²SCAN+rVV10 single point of a molecule in our DFT code, with a search for lower electronic states, 4 runs (2 to 5 atoms): 18 to 28 s each on 8 vCPUs (AMD EPYC).", "r²SCAN+rVV10 search for saddles and their ends in our DFT code, with the learned potential PET-MAD choosing the steps (117 atoms): 1,508 s on 16 vCPUs (AMD EPYC).", "search for the lowest product with the learned potential PET-MAD and D3(BJ) (117 atoms): 307 s on 16 vCPUs (Intel Xeon).", "rev-vdW-DF2 single point of a molecule in our DFT code, with a search for lower electronic states, 2 runs (2 to 5 atoms): 16 to 22 s each on 8 vCPUs (AMD EPYC).", "RPBE single point of a molecule in our DFT code, with a search for lower electronic states, 2 runs (2 to 5 atoms): 8 to 9 s each on 8 vCPUs (AMD EPYC).", "HSE06-D3(BJ) single point of a molecule in our DFT code, with a search for lower electronic states, 2 runs (2 to 5 atoms): 18 to 19 s each on 8 vCPUs (AMD EPYC).", "ωB97M-V single point of a molecule in our DFT code, with a search for lower electronic states, 2 runs (2 to 5 atoms): 39 to 65 s each on 8 vCPUs (AMD EPYC).", "rev-vdW-DF2 single point in our DFT code, with a search for lower electronic states (112 atoms): 30 s on 16 vCPUs (AMD EPYC).", "RPBE single point in our DFT code, with a search for lower electronic states (112 atoms): 18 s on 16 vCPUs (AMD EPYC).", "HSE06-D3(BJ) single point in our DFT code, with a search for lower electronic states (112 atoms): 16 s on one H200.", "ωB97M-V single point in our DFT code, with a search for lower electronic states (112 atoms): 26 s on one H200.", "rev-vdW-DF2 single points on 5 structures in our DFT code, with a search for lower electronic states (117 atoms): 206 s on 16 vCPUs (AMD EPYC).", "RPBE single points on 5 structures in our DFT code, with a search for lower electronic states (117 atoms): 171 s on 16 vCPUs (AMD EPYC).", "HSE06-D3(BJ) single points on 5 structures in our DFT code, with a search for lower electronic states (117 atoms): 66 s on one H200.", "ωB97M-V single points on 5 structures in our DFT code, with a search for lower electronic states (117 atoms): 161 s on one H200.", "r²SCAN+rVV10 single points on 5 structures in our DFT code, with a search for lower electronic states (117 atoms): 570 s on 16 vCPUs (AMD EPYC).", "r²SCAN+rVV10 force constants by finite differences in our DFT code, 6 runs (112 to 117 atoms): 131 to 1,428 s each on 16 vCPUs (AMD EPYC).", "r²SCAN+rVV10 force constants by finite differences in our DFT code, 2 runs (2 to 5 atoms): 32 to 69 s each on 8 vCPUs (AMD EPYC).", "single points of a molecule or a capped cluster in HSE06-D3(BJ), ωB97M-V, r²SCAN+rVV10, in a triple-zeta basis, in our DFT code, 8 runs (2 to 11 atoms): 5 to 11 s each on 8 vCPUs (AMD EPYC).", "CCSD(T) of a molecule or a capped cluster in a triple-zeta basis, with MP2 in a quadruple-zeta one, in our DFT code, 3 runs (2 to 6 atoms): 4 to 14 s each on 8 vCPUs (AMD EPYC).", "CCSD(T) of a molecule or a capped cluster in a triple-zeta basis, with MP2 in a quadruple-zeta one, in our DFT code, 5 runs (9 to 11 atoms): 26 to 47 s each on 16 vCPUs (AMD EPYC, Intel Xeon)."]}